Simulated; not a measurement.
{"formula": "Mg4MnPt15", "space_group": "P4/mmm", "property": "Bader charges", "method": {"name": "r²SCAN, with Bader's analysis of the density", "program": "our DFT code", "known_error": "In our tests on over 100 crystals, our DFT code's and VASP's mean charges of an element differed by 0.01 e in the median, and by about 0.3 e at most, in perchlorates, where our DFT code's match a calculation with all the electrons."}, "notes": ["Sites are numbered by element in the order of the structure's list, and are given only where an element's atoms differ by 0.05 e or more.", "A Bader charge is not an oxidation state: in a salt it's usually smaller, and in an alloy it also counts how the atoms share the space.", "Our own script averages the atoms' charges, and gives any maximum of the density on a bond between two like atoms of a non-metal or metalloid to those atoms.", "Electrons between the atoms, as in an electride, count as an atom's unless the density has a maximum there.", "The values leave out spin–orbit coupling.", "The remaining notes are on the crystal's structure and ground state.", "r²SCAN can give a metal moments that are too large, or that the real one lacks, and can choose the wrong order."], "caution": "The crystal's structure or ground state is in some doubt; see the notes after the results.", "structure": {"cell": {"a": 3.923, "c": 19.632}, "sites": [["Mg", "2g", 0, 0, 0.1998], ["Mg", "2g", 0, 0, 0.3999], ["Mn", "1a", 0, 0, 0], ["Pt", "1c", 0.5, 0.5, 0], ["Pt", "2e", 0, 0.5, 0.5], ["Pt", "2h", 0.5, 0.5, 0.1993], ["Pt", "2h", 0.5, 0.5, 0.3997], ["Pt", "4i", 0, 0.5, 0.0988], ["Pt", "4i", 0, 0.5, 0.2997]], "relaxed_in": "r²SCAN", "starting_structure": "a calculated one from the Alexandria database"}, "values": {"mean_charges_e": {"Mg": 1.66, "Mn": 1.13, "Pt": -0.52}, "charges_of_unlike_sites_e": {"Pt1": -0.37, "Pt2": -0.55, "Pt3": -0.56, "Pt4": -0.56, "Pt5": -0.47, "Pt6": -0.55}, "mean_basin_volumes_Å3": {"Mg": 4.9, "Mn": 9.5, "Pt": 18.2}}, "ground_state": {"method": "r²SCAN", "program": "our DFT code", "energy_above_hull_meV_per_atom": 0, "magnetic_order": "antiferromagnetic", "kind_of_order_is_decided_in_this_method": false}, "notes_on_the_results": {"notes": ["The remaining notes are on the crystal's structure and ground state.", "The magnetic order is undecided, since the lowest states are too close to rank with confidence."]}, "run_times": {"this_property": ["Our DFT code, r²SCAN single point with Bader charges (40 atoms, 392 k-points, spin-polarised): 9.8 min on 16 vCPUs (Intel Xeon)."]}}